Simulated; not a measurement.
{"formula": "BaCeO3", "space_group": "R-3c", "property": "spin–orbit splittings at the band edges", "method": {"name": "r²SCAN with spin–orbit coupling", "program": "dft", "known_error": "In our tests on 11 semiconductors with no atom heavier than tellurium, r²SCAN's split-off energies were typically 5% under the measured ones (in Carrier and Wei, arXiv:cond-mat/0403409), while its gaps are usually too narrow, and its spin splittings have had only one test against measurement (Sakano et al., arXiv:1205.3005)."}, "notes": ["The bands, and so the gap, were made self-consistent with spin–orbit coupling, with no atom moved.", "The crystal has an inversion, which with time reversal keeps every level twofold, so no band's spins are split.", "The remaining notes are on the crystal's structure and ground state.", "The gap in r²SCAN is typically 20 to 30% too narrow, by our tests."], "structure": {"cell": {"a": 6.273, "c": 15.116}, "sites": [["Ba", "6a", 0, 0, 0.25], ["Ce", "6b", 0, 0, 0], ["O", "18e", 0.4289, 0, 0.25]], "relaxed_in": "r²SCAN", "starting_structure": "a calculated one from the Materials Project"}, "values": {"r²SCAN_gap_without_the_coupling_eV": 2.52, "r²SCAN_gap_with_the_coupling_eV": 2.26, "valence_top_at": "Γ", "conduction_bottom_at": "Γ", "valence_split_off_energy_eV": 0.49, "valence_spin_splitting_meV": 0, "valence_spin_splitting_coefficient_α_eV_Å": 0, "conduction_spin_splitting_meV": 0, "conduction_spin_splitting_coefficient_α_eV_Å": 0}, "measured": ["Measured on BaCeO3 (Pnma): optical gap 3.1 eV (powder, onset of absorption edge, air-annealed, optical transmission).", "Measured on BaCeO3 (Pnma): optical gap 4.1 eV (at an unstated temperature, by optical absorption spectroscopy)."], "ground_state": {"method": "r²SCAN", "program": "dft", "energy_above_hull_meV_per_atom": 0, "magnetic_order": "none"}, "notes_on_the_results": {"notes": ["Without the coupling, the valence edge at Γ has three levels within 159 meV. With it, the second pair of levels there lies 126 meV lower than the first, and the third 567 meV lower. That fits one threefold level which the crystal field has split, with a split-off energy of 486 meV, though the levels' orbitals weren't examined.", "Without the coupling, the conduction edge isn't a threefold level that lies clear of the other bands, so it gets no split-off energy."]}, "run_times": {"this_property": ["r²SCAN+SOC single point with band energies (10 atoms, 4×4×4 k-mesh, with a search for the band edges over many further k-points): 32 s on 16 vCPUs (AMD EPYC)."]}}